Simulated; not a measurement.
{"formula": "Bi2Te2S", "space_group": "R-3m", "property": "point defect", "of": {"defect": "S vacancy"}, "method": {"name": "DD-RSH-CAM supercell at one k-point, with the atoms held where r²SCAN+rVV10 left them after a search in PBEsol, and corrected for its size", "program": "VASP 6.6.1, with our DFT code for the band gap and the permittivities, and pydefect 0.10.1 for the correction", "known_error": "Seven anion vacancies' levels were 0.2 eV from measured ones on average."}, "notes": ["Charges from +2 to 0 were calculated, in a supercell of 50 atoms whose images lie 11.3 Å apart. There, at one mean-value k-point, away from Γ, VASP relaxed six defect structures with PBEsol, and then, with r²SCAN+rVV10, the best at each charge that the defect held. A relaxation stops, often at its first step in the second functional, once it is predicted to gain under 4 meV more in the first or 8 meV in the second, and that gain is counted. One that runs out of steps may have up to 50 meV left. The size correction (after Kumagai and Oba) uses a static permittivity of 16 to 84 by axis.", "A shallow level's depth isn't the hybrid's own, since the model takes its mass and permittivity from the study in r²SCAN.", "The remaining notes are on the crystal's structure and ground state.", "The ground state's two gaps alone don't show whether spin–orbit coupling has inverted the bands.", "Without spin–orbit coupling, the gap in r²SCAN+rVV10 of a compound of Pb, Bi or Po can be far wider than the real one, as it is in PbTe and Bi₂Te₃.", "With spin–orbit coupling a gap in r²SCAN+rVV10 is usually too narrow, unless the bands are inverted, so it needn't be nearer the real one than the gap without."], "caution": "Some of these results are doubtful; see the notes after them.", "values": {"host_band_gap_eV": 0.65, "stable_charges": [2, 1, 0], "further_charges_may_be_stable": true, "transition_levels": [{"charges": "+2/+1", "above_valence_band_eV": 0.65, "below_conduction_band_eV": 0.0, "kind": "shallow donor"}, {"charges": "+1/0", "above_valence_band_eV": 0.65, "below_conduction_band_eV": 0.0, "kind": "shallow donor"}]}, "structure": {"cell": {"a": 4.256, "c": 30.538}, "sites": [["Bi", "6c", 0, 0, 0.3901], ["Te", "6c", 0, 0, 0.2185], ["S", "3a", 0, 0, 0]], "relaxed_in": "r²SCAN+rVV10", "starting_structure": "a measured one from the Crystallography Open Database"}, "ground_state": {"method": "r²SCAN+rVV10", "program": "our DFT code", "energy_above_hull_meV_per_atom": 0, "magnetic_order": "none"}, "notes_on_the_results": {"notes": ["VASP then ran DD-RSH-CAM on three of the defect's structures and on the perfect cell, with the atoms held. Those are the states that were stable in r²SCAN or might become so, and the hybrid hasn't tested any other charge. The valence-band top is the perfect cell's highest level, moved by r²SCAN's step from its k-point to the true top, and the gap of 0.7 eV is DD-RSH-CAM's by our DFT code. These values leave out spin–orbit coupling, which narrows the ground state's gap by 0.41 eV. DD-RSH-CAM's share of exact exchange falls from 100% at short range to 6% at long range, which is the inverse of the crystal's electronic permittivity, and is half way between at 0.4 Å.", "As the Fermi level rises through the gap, the defect's charge goes from +2 to +1, then 0. (+2/+1) is shallow: no deeper state of its electron was found, and a hydrogen-like model with a calculated band mass of 0.14 free-electron masses binds it by under 0.01 eV. (+1/0) is shallow: no deeper state of its electron was found, and a hydrogen-like model with a calculated band mass of 0.14 free-electron masses binds it by under 0.01 eV. No negative state was found to be stable in the gap.", "Counting from the valence-band top, the study from r²SCAN+rVV10's energies, in HSE06's gap of 0.8 eV, has (+2/+1) at 0.66 eV; (+1/0) at 0.67 eV. That puts (+2/+1) 0.12 eV and (+1/0) 0.11 eV below HSE06's conduction-band bottom.", "At a charge of +2, its 6 nearest Bi (at first 3.01 Å away) move about 0.05 Å outwards.", "No run was made at a negative charge, since the search stops where PBEsol shows no level of the defect's own for more electrons, so such a state isn't ruled out.", "The remaining notes are on the crystal's structure and ground state.", "Learned potentials relaxed some other structures of this formula and put them higher, and DFT didn't calculate them, so one may still be lower."]}, "run_times": {"this_property": ["Our DFT code, r²SCAN DFPT permittivity and Born charges with their ground state (5 atoms, 338 k-points, further k-points of its own for the field's response): 23 s on 16 vCPUs (AMD EPYC).", "Our DFT code, RPA@r²SCAN dielectric matrix at one q-point with its ground state (5 atoms, 4 k-points, 666 empty bands, 150 eV screening cutoff): 8 s on 16 vCPUs (AMD EPYC).", "Our DFT code, DD-RSH-CAM single point (5 atoms, 100 k-points): 17 s on 16 vCPUs (AMD EPYC).", "Our DFT code, DD-RSH-CAM's screened stand-in single point with band energies (5 atoms, 100 k-points, bands at 3 k-points): 55 s on 16 vCPUs (AMD EPYC).", "Our DFT code, r²SCAN single point, 2 runs (5 atoms): 3 s (64 k-points) and 5 s (338 k-points) on 4 vCPUs (AMD EPYC).", "Our DFT code, r²SCAN single point with band energies, 3 runs (5 atoms): from 3 s (169 k-points, bands at 3 k-points) to 6 s (169 k-points, bands at 88 k-points) on 4 vCPUs, summing to 14 s.", "Our DFT code, HSE06 single point with band energies (5 atoms, 100 k-points, bands at 3 k-points): 28 s on 16 vCPUs (AMD EPYC).", "Our DFT code, r²SCAN DFPT Γ-point phonons, permittivity and Born charges with their ground state (5 atoms, 338 k-points, further k-points of its own for the field's response): 2.3 min on 4 vCPUs (Intel Xeon 6975P-C).", "pydefect, finite-size charge corrections, 7 runs: 2 s each on 4 vCPUs (Intel Xeon), summing to 14 s.", "Its runs, timed or not, include those on the perfect crystal, and the semilocal search for the defect's structures."]}}